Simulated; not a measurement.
{"formula": "AgGaS2", "space_group": "I-42d", "property": "point defect", "of": {"defect": "S on Ga's site"}, "method": {"name": "HSE06 supercell at one k-point, with the atoms held where r²SCAN left them after a search in PBEsol, and corrected for its size", "program": "VASP 6.6.1, with our DFT code for the band gap and the permittivities, and pydefect 0.10.1 for the correction", "known_error": "This sort of defect wasn't checked systematically, but donors' levels deeper than 0.1 eV were 0.3 eV from measured ones on average, and anion vacancies' 0.5 eV."}, "notes": ["Charges from +3 to −1 were calculated, in a supercell of 48 atoms whose images lie 10.5 Å apart. There, at one mean-value k-point, away from Γ, VASP relaxed 16 defect structures with PBEsol, and then, with r²SCAN, the best at each charge that the defect held. A relaxation stops, often at its first step in the second functional, once it is predicted to gain under 4 meV more in the first or 8 meV in the second, and that gain is counted. One that runs out of steps may have up to 50 meV left. The size correction (after Kumagai and Oba) uses a static permittivity of 9.0 to 9.1 by axis.", "Only the nearest neighbours are listed, so longer bonds may be left out.", "The remaining notes are on the crystal's structure and ground state.", "r²SCAN puts Cu's and Ag's filled d levels too high, so such a compound's gap is typically 0.6 to 1.1 eV too narrow, and can close."], "caution": "Some of these results are doubtful; see the notes after them.", "structure": {"cell": {"a": 5.756, "c": 10.391}, "sites": [["Ag", "4a", 0, 0, 0], ["Ga", "4b", 0, 0, 0.5], ["S", "8d", 0.2893, 0.25, 0.125]], "relaxed_in": "r²SCAN", "starting_structure": "a measured one from the Crystallography Open Database"}, "values": {"host_band_gap_eV": 2.25, "stable_charges": [2, 1, 0, -1], "transition_levels": [{"charges": "+2/+1", "above_valence_band_eV": 0.11, "below_conduction_band_eV": 2.13}, {"charges": "+1/0", "above_valence_band_eV": 0.23, "below_conduction_band_eV": 2.02}, {"charges": "0/-1", "above_valence_band_eV": 1.09, "below_conduction_band_eV": 1.16}]}, "ground_state": {"method": "r²SCAN", "program": "our DFT code", "energy_above_hull_meV_per_atom": 0, "magnetic_order": "none"}, "notes_on_the_results": {"notes": ["VASP then ran HSE06 on five of the defect's structures and on the perfect cell, with the atoms held. Those are the states that were stable in r²SCAN or might become so, and the hybrid hasn't tested any other charge. The valence-band top is the perfect cell's highest level, moved by r²SCAN's step from its k-point to the true top, and the gap of 2.2 eV is HSE06's by our DFT code.", "As the Fermi level rises through the gap, the defect's charge goes from +2 to +1, then 0, then −1. (+2/+1) lies 0.11 eV above the valence-band top and 2.13 eV below the conduction-band bottom. (+1/0) lies 0.23 eV above the valence-band top and 2.02 eV below the conduction-band bottom. (0/−1) lies 1.09 eV above the valence-band top and 1.16 eV below the conduction-band bottom.", "Counting from the valence-band top, the study from r²SCAN's energies, in the same gap, has (+1/0) at 0.38 eV; (0/−1) at 1.11 eV.", "At a charge of +2, with one unpaired electron and 62% of the atoms' spin on two S, it has 2 S at 2.06 to 2.09 Å, where Ga had 4 S at 2.29 Å (of which 2 S are now 2.57 to 2.67 Å away). At a charge of +1, it has 4 S at 2.25 to 2.48 Å, where Ga had 4 S at 2.29 Å. At a charge of 0, with one unpaired electron and 62% of the atoms' spin on two S, it has 2 S at 2.08 to 2.14 Å, where Ga had 4 S at 2.29 Å (of which 2 S are now 2.66 to 3.22 Å away), and lies 1.1 Å off the site. At a charge of −1, it has 3 S at 2.09 to 2.46 Å, where Ga had 4 S at 2.29 Å (of which 1 S is now 3.18 Å away), and lies 0.9 Å off the site.", "That near the valence-band top, and at so high a charge, (+2/+1) may not lie in the gap at all, given the error of the correction for the cell's size.", "The charge +1 is stable by only 0.06 eV, which is within this method's error, so it may not be stable at all."]}, "run_times": {"this_property": ["Our DFT code, r²SCAN single point (8 atoms, 75 k-points): 6 s on 4 vCPUs (AMD EPYC).", "Our DFT code, HSE06 single point with band energies (8 atoms, 75 k-points, bands at 1 k-point): 32 s on 16 vCPUs (AMD EPYC).", "Our DFT code, r²SCAN single point with band energies (8 atoms, 5×5×5 k-mesh, bands at 4 k-points): 8 s on 4 vCPUs (AMD EPYC).", "Our DFT code, r²SCAN DFPT Γ-point phonons, permittivity and Born charges with their ground state (8 atoms, 5×5×5 k-mesh, further k-points of its own for the field's response): 34 s on 16 vCPUs (AMD EPYC).", "pydefect, finite-size charge corrections, 26 runs: 1 to 3 s each on 4 vCPUs, summing to 57 s.", "Its runs, timed or not, include those on the perfect crystal, and the semilocal search for the defect's structures."]}}